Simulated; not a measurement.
{"formula": "Ba7Sr2Ag2", "space_group": "Cm", "property": "Bader charges", "method": {"name": "r²SCAN, with Bader's analysis of the density", "program": "our DFT code", "known_error": "In our tests on over 100 crystals, our DFT code's and VASP's mean charges of an element differed by 0.01 e in the median, and by about 0.3 e at most, in perchlorates, where our DFT code's match a calculation with all the electrons."}, "notes": ["Sites are numbered by element in the order of the structure's list, and are given only where an element's atoms differ by 0.05 e or more.", "A Bader charge is not an oxidation state: in a salt it's usually smaller, and in an alloy it also counts how the atoms share the space.", "Our own script averages the atoms' charges, and gives any maximum of the density on a bond between two like atoms of a non-metal or metalloid to those atoms.", "Electrons between the atoms, as in an electride, count as an atom's unless the density has a maximum there."], "caution": "The crystal's structure or ground state is in some doubt; see the notes after the results.", "values": {"mean_charges_e": {"Ba": 0.58, "Sr": -0.3, "Ag": -1.7}, "charges_of_unlike_sites_e": {"Ba1": 0.73, "Ba2": 0.78, "Ba3": 0.55, "Ba4": 0.23, "Ba5": 0.38, "Ba6": 0.6, "Ba7": 0.8, "Sr1": -0.63, "Sr2": 0.02}, "mean_basin_volumes_Å3": {"Ba": 51.1, "Sr": 69.2, "Ag": 53.2}, "electrons_outside_the_atoms_per_formula_unit": 0.06}, "structure": {"cell": {"a": 24.793, "b": 4.43, "c": 12.212, "beta": 115.8}, "sites": [["Ba", "2a", 0, 0, 0], ["Ba", "2a", 0.0119, 0, 0.6553], ["Ba", "2a", 0.179, 0, 0.0313], ["Ba", "2a", 0.3406, 0, 0.6386], ["Ba", "2a", 0.4942, 0, 0.3298], ["Ba", "2a", 0.6625, 0, 0.3451], ["Ba", "2a", 0.6856, 0, 0.7125], ["Sr", "2a", 0.3419, 0, 0.0046], ["Sr", "2a", 0.8348, 0, 0.3121], ["Ag", "2a", 0.1049, 0, 0.4887], ["Ag", "2a", 0.5695, 0, 0.8831]], "relaxed_in": "r²SCAN", "starting_structure": "a calculated one from the Alexandria database"}, "ground_state": {"method": "r²SCAN", "program": "our DFT code", "energy_above_hull_meV_per_atom": 29, "magnetic_order": "antiferromagnetic", "kind_of_order_is_decided_in_this_method": false}, "notes_on_the_results": {"notes": ["The density has maxima away from the nuclei, whose 0.06 electrons per formula unit belong to no atom.", "The remaining notes are on the crystal's structure and ground state.", "The crystal's relaxation began in space group Imm2 with 11 atoms in the primitive cell, and didn't keep that symmetry.", "The magnetic order is undecided, since the lowest states are too close to rank with confidence. DFT often gives a metal weak moments that the real one lacks, so this one's may not be real.", "Against the structure on which the magnetic orders were first compared, the lowest one's relaxation strains the crystal by up to 3.3% and shifts atoms by up to 0.43 Å.", "Relaxed from the crystal's structure, a start with parallel spins ends as low or lower, so the magnetic order is in doubt."]}, "run_times": {"this_property": ["Our DFT code, r²SCAN single point with Bader charges, with its SCF unconverged (22 atoms, 90 k-points, spin-polarised): 24 min on 16 vCPUs (AMD EPYC).", "Our DFT code, r²SCAN single point with Bader charges (22 atoms, 90 k-points, spin-polarised): 28 min on 32 vCPUs (AMD EPYC).", "Together these used 21 vCPU-hours."]}}